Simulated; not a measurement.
{"formula": "HfNbGa2", "space_group": "Amm2", "property": "optical response and colour of a metal", "method": {"name": "r²SCAN", "program": "dft", "known_error": "In our tests on 21 metals, its reflectance near 633 nm missed the measured one by 4 percentage points in the median, but by 19 to 28 in copper, TiN and AuAl₂, and in an earlier test by 38 in VN."}, "notes": ["The spectrum is that of independent particles, without local fields or spin–orbit coupling. The free electrons' damping isn't calculated, but taken as 0.1 eV. The transitions between bands are smeared by 0.1 eV, and their lifetimes, which would smooth peaks and dips, are left out.", "A reflectance is a flat surface's at normal incidence, and the colour is that of its mirror reflection in daylight. They and ε are means over polarisations. The film is free-standing and has that mean ε, and the sunlight is AM1.5G. The sphere is far smaller than the wavelength, and a value for a range is a mean over photon energy. The dip is the lowest clear local minimum from 390 to 750 nm, and its place is only rough.", "The lowest plasmon is taken as the first energy at which ε₁ rises through zero with an ε₂ under 2, or under 5 if that zero is sharp. The strongest peak of energy loss can lie far higher. Over 8 eV ε₁ often grazes zero, so the plasmon can be many eV wide, and another zero could have counted. Its energy hasn't been tested against measurement."], "values": {"unscreened_plasma_energy_of_free_electrons_eV": 4.12, "least_unscreened_plasma_energy_over_polarisations_eV": 3.8, "polarisation_of_plasmon_and_onset": "along a", "lowest_plasmon_eV": 17.27, "interband_onset_eV": null, "reflectance_percent": {"450 nm": 42, "550 nm": 47, "633 nm": 49, "650 nm": 49}, "permittivity_at_633_nm": {"ε1": 4.2, "ε2": 19}, "dip_in_reflectance": {"wavelength_nm": 460, "reflectance_percent": 42}, "interband_ε2": {"0.5 eV": 23, "0.75 eV": 24, "1 eV": 22, "1.25 eV": 24, "1.5 eV": 23, "2 eV": 18, "3 eV": 13, "5 eV": 10}, "colour_CIELAB": {"L*": 74, "a*": 2, "b*": 5, "C*": 6}, "sunlight_absorbed_by_an_opaque_piece_percent": 49, "daylight_through_a_10_nm_film_percent": 28, "width_of_hyperbolic_range_eV": 0.0, "absorption_of_a_small_sphere_in_water_um2_per_um3": {"400 to 700 nm": 14, "700 to 1350 nm": 5.6}, "mean_interband_ε2_from_800_to_2500_nm": 24}, "structure": {"cell": {"a": 3.792, "b": 3.65, "c": 10.041}, "sites": [["Hf", "2a", 0, 0, 0], ["Nb", "2b", 0.5, 0, 0.3037], ["Ga", "2a", 0, 0, 0.7331], ["Ga", "2b", 0.5, 0, 0.5759]], "relaxed_in": "r²SCAN", "starting_structure": "a calculated one from the Alexandria database"}, "ground_state": {"method": "r²SCAN", "program": "dft", "energy_above_hull_meV_per_atom": 16, "magnetic_order": "none"}, "notes_on_the_results": {"notes": ["The free electrons' plasma energy is 4.12 eV (4.6 along a, 3.8 along b and 3.9 along c). The plasmon is given for light polarised along a, where the crystal conducts best. That polarisation's ε₁ first rises through zero at 0.95 eV, but with an ε₂ of 14 that is too damped to count as a plasmon. The lowest zero that is sharp, or has little loss, is the plasmon at 17.27 eV.", "Up to 8 eV, the mean ε₂ of the transitions between bands has local peaks of 27 at 0.6 eV and 12 at 6.5 eV. For light polarised along a, the ε₂ of the transitions between bands is already over 1 at 0.3 eV, the lowest energy that is looked at, so no onset is given. A clear window, in which it stays under 1 just above the plasmon, is looked for only where the plasmon lies under 5 eV.", "The absorption of a small sphere of it in water has no strong, clear peak between 0.5 and 5 eV, but rises to 45 μm² per μm³ by 5 eV. The sphere's plasmon needs ε₁ near −3.5 and a small ε₂.", "From 3.78 eV to 4.34 eV, ε₁ is negative for one polarisation and positive for another, and that is the widest of several such stretches. But to count as hyperbolic it has to be larger in size than ε₂ in both, and no such range is 0.05 eV wide. Within that stretch it comes nearest at 4.00 eV, where ε is 1.4 + 14i along a, −1.6 + 12i along b and 3.7 + 12i along c."]}, "run_times": {"this_property": ["r²SCAN single point with independent-particle optics (4 atoms, 864 k-points, 432-point k-mesh for the optics, 65 bands, k·p interpolation between the k-points): 47 s on 4 vCPUs (AMD EPYC)."]}}